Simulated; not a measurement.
{"formula": "Sc2Fe5C4", "space_group": "Fmmm", "property": "magnetocrystalline anisotropy and orbital moments", "method": {"name": "r²SCAN with spin–orbit coupling, in the projected form, by second variation, summed by tetrahedra, without the spins' canting", "program": "dft", "known_error": "On 20 ferromagnetic metals in our tests, given their measured structures and orders, it had the measured easy direction for 16 and the anisotropy constant within a factor of two for 10, but another order can reverse its sign. r²SCAN has no unique form for spins that can tilt. On 60 random magnets with small cells, in the DFT code but with smearing, older PAW data and coarser k-meshes, the spin–orbit part in its multicollinear form, which we trust less, differed from the projected form's by a median of 21%, and had the other sign for 6."}, "notes": ["In the calculated order, spins are parallel out to 2.39 Å, and opposed in all of the Fe2–Fe3 pairs at 2.50 Å and in none of the Fe1–Fe2 pairs at 2.64 Å. An element's sites are numbered as they come in the structure. The real crystal's pattern can be another.", "The anisotropy field is 2K/M, the magnetic hardness is √(K/μ₀M²), and the bound on the energy product is for a coercivity as large as that field.", "The anisotropy is for 0 K, and includes the dipolar energy. We haven't tested the orbital moments against measurements.", "The remaining notes are on the crystal's structure and ground state.", "r²SCAN puts the magnetic metals Cr, Fe and Co too low in energy beside many of their compounds, so one that has been made can seem unstable, most of all where that element is among its competing phases.", "r²SCAN can give a metal moments that are too large, or that the real one lacks, and can choose the wrong order."], "caution": "The crystal's structure or ground state is in some doubt; see the notes after the results.", "structure": {"cell": {"a": 4.783, "b": 9.418, "c": 9.988}, "sites": [["Sc", "8i", 0, 0, 0.3456], ["Fe", "4a", 0, 0, 0], ["Fe", "8e", 0.25, 0.25, 0], ["Fe", "8f", 0.25, 0.25, 0.25], ["C", "16m", 0, 0.1492, 0.1391]], "relaxed_in": "r²SCAN", "starting_structure": "a calculated one from the Open Quantum Materials Database"}, "values": {"anisotropy_constant_MJ_per_m3": 0.25, "anisotropy_energy_meV_per_magnetic_atom": 0.035, "easy_axis": "c", "hard_axis": "a", "direction_is_clear_of_the_k_point_error": true, "anisotropy_field_T": 1.6, "magnetic_hardness_parameter": 1.46, "bound_on_the_energy_product_kJ_per_m3": 30, "spin_magnetisation_T": 0.39, "orbital_moments_μB": {"spins along c": {"Sc": -0.003, "Fe1": 0.05, "Fe2": 0.052, "Fe3": 0.003}, "spins along b": {"Sc": -0.007, "Fe1": 0.037, "Fe2": 0.032, "Fe3": 0.007}}}, "ground_state": {"method": "r²SCAN", "program": "dft", "energy_above_hull_meV_per_atom": 192, "magnetic_order": "ferrimagnetic", "kind_of_order_is_decided_in_this_method": false}, "notes_on_the_results": {"notes": ["Spin–orbit coupling is added to the collinear state by second variation. In r²SCAN the spin moments within atomic spheres are Sc −0.16, Fe1 1.48, Fe2 2.03, Fe3 −0.54 μB.", "The easiest direction is c. Spins along b cost 0.0353 meV per magnetic atom more, and along a, the hardest, 0.0436. The barrier between the first two is K = 0.251 MJ/m³, to within about 0.027 from the k-points and how they are summed.", "In meV per magnetic atom, the energy along b less that along c is made of +0.060 from spin–orbit coupling in second variation with smearing, +0.001 from removing the smearing and −0.026 from the dipolar fields between the atoms (without a sample's shape). Half the change in each element's spin–orbit energy is Sc +0.000, Fe +0.058, C +0.000. That splits what two elements cause together equally between them, and would add up to the first part if second order were exact.", "Orbital moments are means over a site's atoms, projected on orthogonalised (Löwdin) atomic orbitals, in second variation, and positive where parallel to the atom's spin.", "The dipolar part is summed over the spin density of the run without spin–orbit coupling. It leaves out each atom's field on itself, taking an atom to be all the points that lie nearest to it. With touching spheres as the atoms, it would be −0.025 meV per magnetic atom, in place of −0.026.", "In its projected form, r²SCAN sees the spin density only along the direction that is being tested, so a tilt of the spins away from that direction has no exchange field. Symmetry lets the spins cant when they lie along some of these directions. The projected form leaves out the energy of that canting, which can exceed the whole anisotropy, and reverse its sign.", "The finest k-mesh has 2,880 points. The directions' energies are summed on it by tetrahedra, which have no smearing but converge more slowly with the k-mesh. The density, the spin and orbital moments and the elements' shares have a Gaussian smearing of 0.1 eV. The PAW data and the cutoff, of 561 eV, are the defaults of the DFT code.", "The remaining notes are on the crystal's structure and ground state.", "The magnetic order is undecided, since the lowest states are too close to rank with confidence."]}, "run_times": {"this_property": ["r²SCAN single point (11 atoms, 360 k-points, spin-polarised): 42 s on 4 vCPUs (Intel Xeon).", "NumPy and SciPy, dipolar sum over the spin density: 7 s on 4 vCPUs (Intel Xeon).", "r²SCAN single point with force-theorem magnetic anisotropy, continued from the converged state (11 atoms, 360 k-points, 2,880-point k-mesh for the non-self-consistent bands, spin-polarised): 4.7 min on 4 vCPUs (Intel Xeon).", "Together these used 22 vCPU-minutes."]}}